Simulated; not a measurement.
{"formula": "Rb2TeBr6", "space_group": "Fm-3m", "property": "the band gap in LAK, TASK, mTASK or HLE17, semilocal stand-ins for a hybrid", "method": {"name": "a meta-GGA made for gaps, starting from the crystal as relaxed in r²SCAN+rVV10", "program": "VASP 6.6.1", "settings": {"functional": "mTASK"}, "run_in": "mTASK", "in_general": "Each meta-GGA is self-consistent on the ground state's structure and magnetic order, without spin–orbit coupling. Against measured gaps, our mean signed errors for s–p semiconductors and for insulators over 4.5 eV were: TASK +0.1 and −0.5 eV, mTASK +0.4 and +0.5, LAK −0.2 and −2.4, HLE17 −0.3 and −1.7, and r²SCAN −0.6 and −2.5. All were low for oxides with empty d shells, and TASK averaged −0.7 in oxides and fluorides. VASP gives the levels, and our own scripts find the band edges. Any check in GPAW calls Libxc through a wrapper of our own for LAK and HLE17, and makes some of its PAW files afresh."}, "structure": {"cell": {"a": 10.701}, "sites": [["Rb", "8c", 0.25, 0.25, 0.25], ["Te", "4a", 0, 0, 0], ["Br", "24e", 0.2528, 0, 0]], "relaxed_in": "r²SCAN+rVV10", "starting_structure": "a calculated one from the Materials Project"}, "values": {"band_gap_in_mTASK_in_eV": 2.69, "excess_of_the_least_direct_gap_over_the_band_gap_in_mTASK_in_eV": 0.28}, "notes_on_the_results": {"notes": ["Band gap in mTASK, by VASP, on the structure that r²SCAN+rVV10 gave: 2.69 eV, indirect, from W to L. The least direct gap is 2.97 eV, at L.", "Band gap in r²SCAN+rVV10 itself, by our DFT code in the ground state: 2.01 eV, indirect, from W to L."]}, "run_times": {"this_calculation": ["VASP, mTASK ground state and band-edge search (9 atoms, 3×3×3 k-mesh): 96 s on 16 vCPUs (AMD EPYC)."]}}